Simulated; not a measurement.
{"formula": "Rb4NaPa3Te8", "space_group": "R-3m", "property": "orbital make-up of the electronic states", "method": {"name": "r²SCAN+rVV10, with Löwdin's projections of the states", "program": "our DFT code", "known_error": "In our tests on 61 crystals, our DFT code and VASP agreed within 0.05 eV on a centre and 1 point on a share nine times in ten, but another choice of orbitals often changes a share by 10 to 60% of itself, and typically moves a centre by 0.1 eV, or by 0.3 for an early metal's d and 0.7 for a metal's p."}, "notes": ["Our DFT code projects the states on free atoms' orbitals, made orthogonal by Löwdin's method, and our own script averages over energy, so counts and shares are approximate.", "A shell's centre is the mean energy of the middle 80% of its filled states, over all its element's atoms, and its marks are the means around their 10% and 90% points. Its count includes its share of the bonds, so a formally empty shell has one too.", "Energies are from the valence-band top, and states are counted down to −12 eV, or −17 for Rb 4p, Pa 6d, Te 5s and Te 5p. A shell may have gaps between its marks, so its centre is a mean and needn't be a level. Weight in a distant band can pull a mark far out, and the centre too.", "In reality the 5f states of Pa are much changed by spin–orbit coupling and by correlation, which are left out, so their figures are only a rough guide.", "The shares of the highest filled and the lowest empty state are means over any states that are degenerate with them. Those within 0.3 eV can differ, since a flatter band nearby can outweigh that state.", "The rest of the states lies in shells that aren't named, such as most elements' outer s, or in no orbital, as between the atoms. Most metals' empty p shells aren't projected on, so their neighbours' counts and shares take in part of that weight.", "The d shell of Pa is wide enough to take in part of the neighbours' states, so its weight in the filled states can be too high.", "These states are calculated without spin–orbit coupling, which would split Rb 4p and Te 5p.", "The remaining notes are on the crystal's structure and ground state.", "Few compounds of Pa have been made, so a missing competing phase is likelier than usual.", "A partly filled 5f shell has several states in r²SCAN, and a calculation can end in one that is up to 0.1 eV per atom above the lowest, with another gap and another ranking of the magnetic orders.", "r²SCAN+rVV10 can choose the wrong magnetic order, or give one to a crystal that really has none."], "caution": "The crystal's structure or ground state is in some doubt; see the notes after the results.", "values": {"filled_shells": {"Rb 4p": {"electrons_per_atom": 6.0, "centre_eV": -12.35, "lower_mark_eV": -12.6, "upper_mark_eV": -11.8}, "Pa 6d": {"electrons_per_atom": 2.4, "centre_eV": null, "lower_mark_eV": null, "upper_mark_eV": -2.2}, "Pa 5f": {"electrons_per_atom": 1.9, "centre_eV": -0.85, "lower_mark_eV": -2.7, "upper_mark_eV": 0.0}, "Te 5s": {"electrons_per_atom": 1.7, "centre_eV": -11.15, "lower_mark_eV": -12.0, "upper_mark_eV": -10.6}, "Te 5p": {"electrons_per_atom": 4.7, "centre_eV": -2.78, "lower_mark_eV": -3.9, "upper_mark_eV": -1.8}}, "shares_within_0.3_eV_of_the_valence_band_top_percent": {"Pa 5f": 83, "Pa 6d": 12, "Te 5p": 3, "the rest": 2}, "shares_within_0.3_eV_of_the_conduction_band_bottom_percent": {"Pa 5f": 65, "Pa 6d": 24, "Te 5p": 5, "the rest": 6}, "shares_of_the_highest_filled_state_percent": {"Pa 5f": 80, "Pa 6d": 15, "Te 5p": 2, "the rest": 2}, "shares_of_the_lowest_empty_state_percent": {"Pa 5f": 75, "Pa 6d": 18, "Te 5p": 3, "the rest": 3}}, "structure": {"cell": {"a": 9.163, "c": 25.26}, "sites": [["Rb", "3a", 0, 0, 0], ["Rb", "9e", 0.5, 0, 0], ["Na", "3b", 0, 0, 0.5], ["Pa", "9d", 0.5, 0, 0.5], ["Te", "6c", 0, 0, 0.2357], ["Te", "18h", 0.1614, 0.8386, 0.0989]], "relaxed_in": "r²SCAN+rVV10", "starting_structure": "a calculated one from the Alexandria database"}, "ground_state": {"method": "r²SCAN+rVV10", "program": "our DFT code", "energy_above_hull_meV_per_atom": 22, "magnetic_order": "antiferromagnetic"}, "notes_on_the_results": {"notes": ["Part of Pa 6d lies far down, among the s bands, which pull its lower mark down to −11.0 eV, and can pull its centre too, which comes out at −3.99 eV, so neither is given as a value.", "The highest energy at which Rb 4p holds most of the states is −11.97 eV, with no empty range between that and the next filled states.", "The remaining notes are on the crystal's structure and ground state.", "The ground state's moments on protactinium are the spins alone, without the orbital moments that spin–orbit coupling brings. The real moments on protactinium, and their order, may be quite different, or they may vanish.", "In its magnetic order, a distortion strains the crystal by up to 0.5% and shifts atoms by up to 0.05 Å, which is averaged out in the structure that is given.", "The ground state's band edges weren't searched for again with spin–orbit coupling, so its gap with that may be too wide.", "In r²SCAN+rVV10, a gap as narrow as this crystal's is often half the real one, or less."]}, "run_times": {"this_property": ["Our DFT code, r²SCAN+rVV10 single point with density of states (32 atoms, 36 k-points, 180-point k-mesh for the density of states, spin-polarised): 25 min on 32 vCPUs (AMD EPYC)."]}}